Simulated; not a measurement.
{"formula": "AgCu2PS4", "space_group": "Pmn2_1", "property": "core-level shift in X-ray photoemission", "of": {"line": "Ag 3d", "reference": "silver, in space group 225"}, "method": {"name": "r²SCAN without spin–orbit coupling, with a core electron taken out of one atom in a supercell of 32 atoms, and the valence electrons relaxed (ΔSCF). Our own script subtracts the reference crystal's result", "program": "VASP 6.6.1, with our DFT code and pydefect 0.10.1 for a charged supercell's images", "known_error": "In our tests on 31 lines of mostly covalent crystals with a gap and no oxygen or halogen, it missed the measured shifts by 0.3 eV on average, usually too high, and by about 0.9 in diamond, AlN and ZnS, while in ionic oxides most shifts were about 1 eV too high."}, "notes": ["The hole leaves the supercell charged. The screening part includes a correction of +0.32 eV for its periodic images, with the electrons' permittivity of 7.6 to 8.1 that our DFT code gives in r²SCAN.", "Counted from the valence band's top, as the known error's measurements of such crystals are too, a shift tells as much of that top as of the atom's charge. Counted from the Fermi level, as most spectra are, the line would lie higher by up to that top's real distance from the conduction band. The top is r²SCAN's, whose error differs between kinds of state, so a small shift between two crystals with unlike tops may be the functional's.", "A positive shift is a higher binding energy than the reference's. The initial-state part is from the level's depth in the ground state, and the screening part is positive where the hole is screened less well than in the reference. Satellites, vibrations and surfaces are left out.", "The level's depth is from the crystal's own cell, and the screening part from two runs of the supercell with the same settings, with the hole and without. There the hole's atom is a species of its own, and the others may have softer PAW files.", "The reference was calculated at its measured structure.", "The remaining notes are on the crystal's structure and ground state.", "r²SCAN puts Cu's and Ag's filled d levels too high, so such a compound's gap is typically 0.6 to 1.1 eV too narrow, and can close."], "structure": {"cell": {"a": 7.634, "b": 6.267, "c": 6.176}, "sites": [["Ag", "2a", 0, 0.1481, 0], ["Cu", "4b", 0.2486, 0.3189, 0.501], ["P", "2a", 0, 0.813, 0.5087], ["S", "2a", 0, 0.1344, 0.5936], ["S", "2a", 0, 0.7789, 0.1741], ["S", "4b", 0.2204, 0.6624, 0.6334]], "relaxed_in": "r²SCAN", "starting_structure": "a calculated one from the Materials Project"}, "values": {"binding_energy_from_the_valence_band_top_eV": 367.97, "binding_energy_shift_eV": -0.33, "initial_state_part_eV": -1.16, "screening_part_eV": 0.84, "counted_from": "the valence band's top", "reference_counted_from": "the Fermi level"}, "ground_state": {"method": "r²SCAN", "program": "our DFT code", "energy_above_hull_meV_per_atom": 0, "magnetic_order": "none"}, "run_times": {"this_property": ["Our DFT code, r²SCAN DFPT permittivity and Born charges with their ground state (16 atoms, 72 k-points, further k-points of its own for the field's response): 49 s on 16 vCPUs (AMD EPYC).", "pydefect, image-charge correction: 1 s on 4 vCPUs (AMD EPYC).", "Its runs, timed or not, include those on its reference."]}}